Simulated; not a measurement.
{"formula": "Ba2AlGe2", "space_group": "Ibam", "property": "optical response and colour of a metal", "method": {"name": "r²SCAN", "program": "dft", "known_error": "In our tests on 21 metals, its reflectance near 633 nm missed the measured one by 4 percentage points in the median, but by 19 to 28 in copper, TiN and AuAl₂, and in an earlier test by 38 in VN."}, "notes": ["The spectrum is that of independent particles, without local fields or spin–orbit coupling. The free electrons' damping isn't calculated, but taken as 0.1 eV. The transitions between bands are smeared by 0.1 eV, and their lifetimes, which would smooth peaks and dips, are left out.", "A reflectance is a flat surface's at normal incidence, and the colour is that of its mirror reflection in daylight. They and ε are means over polarisations. The film is free-standing and has that mean ε, and the sunlight is AM1.5G. The sphere is far smaller than the wavelength, and a value for a range is a mean over photon energy. The dip is the lowest clear local minimum from 390 to 750 nm, and its place is only rough.", "The lowest plasmon is taken as the first energy at which ε₁ rises through zero with an ε₂ under 2, or under 5 if that zero is sharp. The strongest peak of energy loss can lie far higher. Over 8 eV ε₁ often grazes zero, so the plasmon can be many eV wide, and another zero could have counted. Its energy hasn't been tested against measurement."], "values": {"unscreened_plasma_energy_of_free_electrons_eV": 2.72, "least_unscreened_plasma_energy_over_polarisations_eV": 1.39, "polarisation_of_plasmon_and_onset": "along c", "lowest_plasmon_eV": 9.31, "interband_onset_eV": null, "reflectance_percent": {"450 nm": 36, "550 nm": 37, "633 nm": 39, "650 nm": 40}, "permittivity_at_633_nm": {"ε1": 8.1, "ε2": 12}, "dip_in_reflectance": {"wavelength_nm": 420, "reflectance_percent": 36}, "interband_ε2": {"0.5 eV": 16, "0.75 eV": 6.4, "1 eV": 4.9, "1.25 eV": 6.2, "1.5 eV": 6.6, "2 eV": 12, "3 eV": 10, "5 eV": 6.8}, "colour_CIELAB": {"L*": 67, "a*": 1, "b*": 1, "C*": 2}, "sunlight_absorbed_by_an_opaque_piece_percent": 60, "daylight_through_a_10_nm_film_percent": 38, "width_of_hyperbolic_range_eV": 0.19, "absorption_of_a_small_sphere_in_water_um2_per_um3": {"400 to 700 nm": 14, "700 to 1350 nm": 7.4}, "mean_interband_ε2_from_800_to_2500_nm": 7.0}, "structure": {"cell": {"a": 7.139, "b": 13.903, "c": 6.483}, "sites": [["Ba", "8j", 0.1893, 0.3588, 0], ["Al", "4a", 0, 0, 0.25], ["Ge", "8j", 0.1973, 0.1045, 0]], "relaxed_in": "r²SCAN", "starting_structure": "a calculated one from the Alexandria database"}, "ground_state": {"method": "r²SCAN", "program": "dft", "energy_above_hull_meV_per_atom": 37, "magnetic_order": "none"}, "notes_on_the_results": {"notes": ["The free electrons' plasma energy is 2.72 eV (2.2 along a, 1.4 along b and 3.9 along c). The plasmon is given for light polarised along c, where the crystal conducts best. That polarisation's ε₁ first rises through zero at 1.23 eV, but with an ε₂ of 5.1 that is too damped to count as a plasmon. The lowest zero that is sharp, or has little loss, is the plasmon at 9.31 eV.", "Up to 8 eV, the mean ε₂ of the transitions between bands has a local peak of 13 at 3.5 eV. For light polarised along c, the ε₂ of the transitions between bands is already over 1 at 0.3 eV, the lowest energy that is looked at, so no onset is given. A clear window, in which it stays under 1 just above the plasmon, is looked for only where the plasmon lies under 5 eV.", "At 633 nm, by axis, ε is 11 + 16i along a, 11 + 14i along b and 2.1 + 6.8i along c. Depending on the polarisation, it reflects 45% along a, 42% along b and 31% along c, a contrast of 14 points.", "Between 0.5 and 5 eV, a small sphere of it in water absorbs with its most prominent peak at 1.13 eV, where its cross-section for each volume is 12 μm² per μm³ and ε is −3.4 + 4.5i for the polarisation that absorbs most. By 5 eV that cross-section has risen further, to 80. The sphere's plasmon needs ε₁ near −3.5 and a small ε₂.", "From 0.91 eV to 1.10 eV the crystal is hyperbolic: ε₁ is negative for one polarisation and positive for another, and in both larger in size than ε₂. The loss matters least at 1.03 eV, where ε is 7.4 + 4.3i along a, 7.6 + 8.4i along b and −7.8 + 4.5i along c. Its lower end is set by the positive ε₁, and just beyond it ε is 3.8 + 3.8i along a. Its upper end is set by the negative ε₁, and just beyond it ε is −4.2 + 4.4i along c."]}, "run_times": {"this_property": ["r²SCAN single point with independent-particle optics (10 atoms, 200 k-points, 100-point k-mesh for the optics, 159 bands, k·p interpolation between the k-points): 88 s on 4 vCPUs (AMD EPYC)."]}}